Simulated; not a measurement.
{"formula": "MoTeSe", "space_group": "R3m", "property": "quasiparticle band gap", "method": {"name": "G₀W₀ from r²SCAN, without phonons or spin–orbit coupling, but for the values that name the coupling", "program": "dft", "known_error": "In our tests on nine chalcogenides, nitrides and silicides of early transition metals, G₀W₀ from r²SCAN missed the measured gap by 0.15 eV on average, and was usually too wide."}, "notes": ["For the gap with spin–orbit coupling, each band edge is moved as the coupling moves it in r²SCAN.", "The DFT code gives the quasiparticle levels, and our own scripts extrapolate them in plane waves and k-points and interpolate them onto a denser mesh of k-points.", "Coordinates of k are in the reciprocal axes of the conventional cell."], "structure": {"cell": {"a": 3.426, "c": 20.349}, "sites": [["Mo", "3a", 0, 0, 0], ["Te", "3a", 0, 0, 0.4245], ["Se", "3a", 0, 0, 0.2547]], "relaxed_in": "r²SCAN+rVV10", "starting_structure": "a calculated one from the Open Quantum Materials Database"}, "values": {"band_gap_eV": 1.05, "gap_type": "indirect", "valence_top_at": "zone-boundary point k = (0, 0, 1.5)", "conduction_bottom_at": "near k = (0.2, 0.2, 0)", "least_direct_gap_eV": 1.59, "least_direct_gap_at": "near k = (0.33, 0.33, 0.56)", "numerical_error_eV": 0.07, "quasiparticle_weight_at_valence_top": 0.73, "quasiparticle_weight_at_conduction_bottom": 0.75, "gap_between_the_same_states_in_r²SCAN_eV": 0.84, "gap_between_the_same_states_with_bare_exchange_eV": 5.0, "band_gap_with_spin_orbit_eV": 1.03, "least_direct_gap_with_spin_orbit_eV": 1.46}, "ground_state": {"method": "r²SCAN+rVV10", "program": "dft", "energy_above_hull_meV_per_atom": 25, "band_gap_eV": 0.83, "band_gap_with_spin_orbit_eV": 0.81, "magnetic_order": "none"}, "notes_on_the_results": {"notes": ["G₀W₀ starts from r²SCAN without rVV10, whose gap on this structure is 0.84 eV.", "On 256 k-points, with the screening and the empty bands cut off at 100 eV, G₀W₀'s gap is an unconverged 1.01 eV. Extrapolating the mesh, from 128 and 256 points, changes that by 0.00 eV. Extrapolating the basis, by runs with harder PAW files and cutoffs of up to 400 eV on a coarser mesh, and by a remainder that is fitted to higher cutoffs in small cells, changes it by +0.03 eV. An edge lies between the mesh's points, where the correction is interpolated. The numerical error is about ±0.07 eV, mostly from the basis.", "Spin–orbit coupling changes r²SCAN's gap by under 0.02 eV."]}, "run_times": {"this_property": ["G₀W₀@r²SCAN quasiparticle energies with their ground state, 5 runs (3 atoms): from 8 s (16 k-points, 180 bands, 100 eV screening cutoff) to 95 s (16 k-points, 1,275 bands, 400 eV screening cutoff) on 4 vCPUs (Intel Xeon), summing to 2.9 min.", "G₀W₀@r²SCAN quasiparticle energies with their ground state (3 atoms, 256 k-points, 180 bands, 100 eV screening cutoff): 26 s on 16 vCPUs (Intel Xeon).", "r²SCAN+rVV10 single point with band energies, 2 runs (3 atoms, 432 k-points): 8 s (bands at 3 k-points) and 10 s (bands at 29 k-points) on 4 vCPUs (Intel Xeon).", "r²SCAN single point, 2 runs (3 atoms): 7 s (196 k-points) and 9 s (578 k-points) on 4 vCPUs (AMD EPYC).", "r²SCAN single point with band energies, 3 runs (3 atoms, 432 k-points): from 7 s (bands at 33 k-points) to 14 s (bands at 209 k-points) on 4 vCPUs (AMD EPYC), summing to 30 s.", "r²SCAN+SOC single point with band energies (3 atoms, 256 k-points, with a search for the band edges over many further k-points): 19 s on 4 vCPUs (Intel Xeon).", "r²SCAN single point with band energies (3 atoms, 432 k-points, bands at 2 k-points): 7 s on 4 vCPUs (Intel Xeon).", "Together these used 25 vCPU-minutes."]}}